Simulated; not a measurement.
{"formula": "Ti5RuIr4", "space_group": "P4/mmm", "property": "Mössbauer parameters", "of": {"nucleus": "193Ir"}, "method": {"name": "r²SCAN", "program": "dft", "known_error": "These runs use's own PAW data, which differ from the ground state's."}, "notes": ["Spin–orbit coupling is left out, which can move the gradients at and beside Ir. In our tests it moved some heavy elements' by next to nothing, and Bi's in Bi₂Se₃ by over half."], "values": {"sites": {"Ir1": {"isomer_shift_mm_per_s": 1.45, "quadrupole_splitting_mm_per_s": -1.74, "Vzz_1e21_V_per_m2": -11.3, "asymmetry": 0, "Vzz_axis": "along c (towards a neighbouring Ir)"}, "Ir2": {"isomer_shift_mm_per_s": 1.44, "quadrupole_splitting_mm_per_s": -2.15, "Vzz_1e21_V_per_m2": -13.9, "asymmetry": 0, "Vzz_axis": "along c (along its bonds to Ir and Ru)"}}, "mean_isomer_shift_mm_per_s": 1.45}, "structure": {"cell": {"a": 3.162, "c": 14.829}, "sites": [["Ti", "1a", 0, 0, 0], ["Ti", "2g", 0, 0, 0.1993], ["Ti", "2g", 0, 0, 0.4002], ["Ru", "1d", 0.5, 0.5, 0.5], ["Ir", "2h", 0.5, 0.5, 0.0994], ["Ir", "2h", 0.5, 0.5, 0.2986]], "relaxed_in": "r²SCAN", "starting_structure": "a calculated one from the Alexandria database"}, "ground_state": {"method": "r²SCAN", "program": "dft", "energy_above_hull_meV_per_atom": 76, "magnetic_order": "none"}, "notes_on_the_results": {"notes": ["The parameters are for atoms at rest. Velocities are for the γ ray of 73 keV. The splitting has the sign of eQVzz, for the ground level's tabulated quadrupole moment Q of +751 mb (Stone, IAEA, INDC(NDS)-0833, 2021). A site's number counts its element's sites in the structure's order.", "By Löwdin's projections in the DFT code, Ir1's d orbitals hold 8.02 electrons, and dxy + dx²−y² − (dxz + dyz)/2 − dz² is +0.07, with z along the axis of Vzz; Ir2's d orbitals hold 8.02 electrons, and dxy + dx²−y² − (dxz + dyz)/2 − dz² is +0.06, with z along the axis of Vzz. These counts move charge from anions to cations, so they compare only between sites with like neighbours, and to about 0.03 electron. A positive imbalance makes Vzz more positive, but uneven p orbitals, which aren't counted, often outweigh it.", "The isomer shift is against Ir metal, from the density at the nucleus by a straight line that is fitted to the measured shifts of 7 sites. So few sites make the known error itself unsure, and five of them are complex ions, which we calculated in salts of our own choice."]}, "run_times": {"this_property": ["r²SCAN single point with electric field gradients (10 atoms, 2,592 k-points): 2.5 min on 4 vCPUs (Intel Xeon).", "r²SCAN single point with electric field gradients on a coarser k-mesh as a check (10 atoms, 1,176 k-points): 96 s on 4 vCPUs (Intel Xeon).", "r²SCAN single point (10 atoms, 576 k-points): 19 s on 4 vCPUs (AMD EPYC).", "Together these used 18 vCPU-minutes."]}}